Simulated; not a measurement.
{"formula": "Ni2P2O7", "space_group": "C2/m", "property": "Raman spectrum", "method": {"name": "harmonic modes at Γ, from force constants by displacements in r²SCAN+U, and Raman tensors by perturbation theory in PBEsol, with Placzek's formula for a powder's areas at 532 nm and 300 K, off resonance", "program": "The DFT code, with our own scripts for the modes, their symmetries and their areas", "known_error": "In our tests on 11 magnets with a gap, ten of them with a U, half of 62 measured Raman lines were met within 1.2%, and nine in ten within 3.8%."}, "notes": ["Strongest means of largest area. Widths aren't calculated, and a narrow line may stand taller.", "At third order the DFT code takes a magnet only in a GGA without a U, whose gap is usually far too narrow, and the response may then be several times too large. So the lines' areas, the permittivity and any longitudinal frequency are unsettled, and nothing that rests on them counts as a value.", "Only a few kinds of bond are examined in naming a mode's motion, so it may also stretch others.", "Scattering by magnons is left out.", "Wavevectors q are in the reciprocal axes of the conventional cell. After ≡ comes the shortest equivalent one.", "The remaining notes are on the crystal's structure and ground state.", "A real form can lie above another if it is made at high pressure or temperature. DFT can also misrank two forms, as r²SCAN puts rutile above anatase, and hcp Co above bcc.", "In our tests on oxides of divalent Mn or Ni, the gap in r²SCAN with a U was mostly too narrow, by up to 1.8 eV.", "r²SCAN+U can choose the wrong magnetic order, or give one to a crystal that really has none."], "caution": "Some of these results are doubtful; see the notes after them.", "values": {"lines_allowed_by_symmetry": 15, "strongest_line_cm-1": null, "strongest_line_percent_of_area": null, "strongest_line_efficiency_1e-9_per_cm_per_sr": null, "total_efficiency_1e-9_per_cm_per_sr": null, "lines": [{"frequency_cm-1": 145, "symmetry": "Bg", "area_percent_of_strongest": null, "kinetic_energy_and_motion": "Ni 99%"}, {"frequency_cm-1": 186, "symmetry": "Bg", "area_percent_of_strongest": null, "kinetic_energy_and_motion": "Ni 81%"}, {"frequency_cm-1": 214, "symmetry": "Ag", "area_percent_of_strongest": null, "kinetic_energy_and_motion": "Ni 69%, O 20%"}, {"frequency_cm-1": 224, "symmetry": "Bg", "area_percent_of_strongest": null, "kinetic_energy_and_motion": "O 88%; turns P₂O₇ groups"}, {"frequency_cm-1": 304, "symmetry": "Ag", "area_percent_of_strongest": null, "kinetic_energy_and_motion": "O 62%, Ni 28%; turns P₂O₇ groups"}, {"frequency_cm-1": 370, "symmetry": "Bg", "area_percent_of_strongest": null, "kinetic_energy_and_motion": "O 69%, Ni 16%, P 15%; turns P₂O₇ groups"}, {"frequency_cm-1": 392, "symmetry": "Bg", "area_percent_of_strongest": null, "kinetic_energy_and_motion": "O 93%; bends P₂O₇ groups"}, {"frequency_cm-1": 407, "symmetry": "Ag", "area_percent_of_strongest": null, "kinetic_energy_and_motion": "O 87%; bends P₂O₇ groups"}, {"frequency_cm-1": 422, "symmetry": "Ag", "area_percent_of_strongest": null, "kinetic_energy_and_motion": "O 89%; bends P₂O₇ groups"}, {"frequency_cm-1": 528, "symmetry": "Ag", "area_percent_of_strongest": null, "kinetic_energy_and_motion": "O 62%, P 36%; bends P₂O₇ groups"}, {"frequency_cm-1": 572, "symmetry": "Bg", "area_percent_of_strongest": null, "kinetic_energy_and_motion": "O 81%, P 19%; bends P₂O₇ groups"}, {"frequency_cm-1": 729, "symmetry": "Ag", "area_percent_of_strongest": null, "kinetic_energy_and_motion": "P 62%, O 38%; stretches P–O symmetrically"}, {"frequency_cm-1": 1044, "symmetry": "Ag", "area_percent_of_strongest": null, "kinetic_energy_and_motion": "O 80%, P 20%; stretches P–O symmetrically"}, {"frequency_cm-1": 1083, "symmetry": "Ag", "area_percent_of_strongest": null, "kinetic_energy_and_motion": "O 62%, P 38%; stretches P–O antisymmetrically"}, {"frequency_cm-1": 1101, "symmetry": "Bg", "area_percent_of_strongest": null, "kinetic_energy_and_motion": "O 58%, P 42%; stretches P–O antisymmetrically"}], "optical_modes_by_where_symmetry_allows_them": {"Raman": "8Ag + 7Bg", "infrared": "6Au + 9Bu"}, "mean_electronic_permittivity_in_PBEsol": null}, "structure": {"cell": {"a": 6.434, "b": 8.254, "c": 4.472, "beta": 102.87}, "sites": [["Ni", "4g", 0, 0.3135, 0], ["P", "4i", 0.2206, 0, 0.4079], ["O", "2c", 0, 0, 0.5], ["O", "4i", 0.3796, 0, 0.7171], ["O", "8j", 0.2298, 0.154, 0.2234]], "relaxed_in": "r²SCAN+U (U = 2.4 eV on Ni)", "starting_structure": "a calculated one from the Materials Project"}, "ground_state": {"method": "r²SCAN+U", "program": "dft", "energy_above_hull_meV_per_atom": 10, "magnetic_order": "antiferromagnetic"}, "notes_on_the_results": {"notes": ["By the unsettled areas, the line of largest area, at 1101 cm⁻¹ and of symmetry Bg, has an efficiency of 237 × 10⁻⁹ per cm and steradian, and 19% of the area of all the lines. Together, they have 1265 × 10⁻⁹ per cm and steradian.", "The line at 729 cm⁻¹ is 79% as strong as the strongest, so the calculation's error could make them change places.", "In the vibration at 1101 cm⁻¹, with the largest move of an atom taken as 0.1 Å, the first-order changes of length include −0.17 to +0.17 Å for P–O (1.52 to 1.56 Å long, and changing most at 1.52) and −0.07 to +0.07 Å for Ni–O (2.03 to 2.21 Å long, and changing most at 2.06).", "For the three strongest lines by the unsettled areas, the sites with at least 15% of the kinetic energy are: O3 (58%) and P (42%) in the Bg line at 1101 cm⁻¹; P (62%), O3 (23%) and O2 (15%) in the Ag line at 729 cm⁻¹; O3 (68%) and P (20%) in the Ag line at 1044 cm⁻¹. An element's sites are numbered in the structure's order.", "With a least direct gap of only 1.05 eV in PBEsol, the Raman strengths are rough, and in our test a gap of 1.2 eV gave ZnO the wrong strongest line. They grow fast as a gap narrows, so any error in the gap shows in them, and a laser of 2.33 eV that is near the real gap, or above it, gives other strengths, by resonance.", "Its harmonic spectrum, by frozen waves, has a mode of 22i cm⁻¹ at q = (1, 0, 1/2) ≡ (0, 1, 1/2), so the crystal may distort at 0 K, and all of this is for the undistorted structure.", "The remaining notes are on the crystal's structure and ground state.", "The crystal lies 10 meV per atom above another structure of this formula, a measured one (COD 1007247) in space group P2_1/c."]}, "run_times": {"this_property": ["r²SCAN+U finite-difference Γ-point phonons with their ground state (22 atoms, 40 k-points, spin-polarised): 12 min on 16 vCPUs (AMD EPYC).", "PBEsol single point (22 atoms, 40 k-points, spin-polarised): 10 s on 4 vCPUs (AMD EPYC).", "PBEsol single point (22 atoms, 180 k-points, spin-polarised): 15 s on 16 vCPUs (AMD EPYC).", "PBEsol DFPT Raman tensors and χ⁽²⁾ with their ground state (22 atoms, 60 k-points, 96-point k-mesh for the field's response in a reduced basis, spin-polarised): 20 min on 16 vCPUs (AMD EPYC).", "PBEsol single point with band energies, 3 runs (22 atoms, 180 k-points, spin-polarised): from 17 s (bands at 53 k-points) to 19 s (bands at 102 k-points) on 16 vCPUs (AMD EPYC), summing to 54 s.", "Together these used 8.8 vCPU-hours."]}}